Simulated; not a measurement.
{"formula": "Tl7Sb2", "space_group": "Im-3m", "property": "relaxed structure and formation energy", "method": {"name": "r²SCAN+rVV10", "program": "our DFT code"}, "notes": ["A learned potential took the relaxation's first steps, and DFT finished it. No distortion of lower symmetry was looked for, except any that an order of spins or orbitals brings, so the crystal may be unstable against one.", "The values with spin–orbit coupling rest on a further run, with no atom moved. All the others leave it out. In our tests on six compounds, our DFT code and VASP differed by 0.01 eV per atom on average in the coupling's effect on the formation energy.", "The hull is built from a list of measured and predicted phases of these elements, in the same method. Most of those were relaxed by a learned potential and then loosely by DFT, which in a few left the potential's cell as it was.", "Without spin–orbit coupling, which lowers free atoms of Tl, Pb, Bi and Po, the cohesive energy is too high.", "The states at the Fermi level are averaged over about 0.1 eV.", "A label such as Tl1 counts that element's sites, in the structure's order.", "The formation energy is relative to hcp Tl and rhombohedral Sb.", "Our list of phases has no other structure of this formula, so none was compared."], "structure": {"cell": {"a": 11.706}, "sites": [["Tl", "2a", 0, 0, 0], ["Tl", "16f", 0.1702, 0.1702, 0.1702], ["Tl", "24h", 0, 0.35, 0.35], ["Sb", "12e", 0.3042, 0, 0]], "relaxed_in": "r²SCAN+rVV10", "before_relaxation": {"source": "a calculated one from the Materials Project", "space_group": "Im-3m", "cell": {"a": 11.875}, "sites": [["Tl", "2a", 0, 0, 0], ["Tl", "16f", 0.1697, 0.1697, 0.1697], ["Tl", "24h", 0, 0.3531, 0.3531], ["Sb", "12e", 0.3027, 0, 0]]}}, "values": {"formation_energy_eV_per_atom": -0.024, "energy_above_hull_meV_per_atom": 7, "cohesive_energy_eV_per_atom": 2.48, "band_gap_eV": 0.0, "states_at_fermi_level_per_eV_per_atom": 0.39, "unenhanced_sommerfeld_coefficient_mJ_per_K2_per_mol_of_atoms": 0.91, "density_g_per_cm3": 10.4, "volume_Å3_per_atom": 29.7, "magnetic_order": "none", "formation_energy_with_spin_orbit_eV_per_atom": -0.005, "band_gap_with_spin_orbit_eV": 0.0, "states_at_fermi_level_with_spin_orbit_per_eV_per_atom": 0.38, "dimensions_of_bonding": 3, "is_polar": false, "nearest_neighbours_Å": {"Tl–Sb": 3.22, "Tl–Tl": 3.24}, "neighbours": {"Tl1": "8 Tl at 3.45 Å and 6 Sb at 3.56 Å", "Tl2": "3 Sb at 3.22 Å and 5 Tl (1 at 3.24, 1 at 3.45 and 3 at 3.58 Å)", "Tl3": "2 Sb at 3.38 Å and 8 Tl (4 at 3.41, 2 at 3.51 and 2 at 3.58 Å)", "Sb": "9 Tl (4 at 3.22, 4 at 3.38 and 1 at 3.56 Å)"}, "lowest_mixture_of_other_formulas": [{"formula": "Tl3Sb", "space_group": "P6_3/m", "share_of_atoms": 0.889, "formation_energy_eV_per_atom": -0.035, "structure_is_from": "our own calculations"}, {"formula": "Tl", "share_of_atoms": 0.111}], "energy_above_that_mixture_meV_per_atom": 7}, "measured": ["Measured: band gap 0 eV (a metal, no gap).", "Measured: density 10.67 g/cm³ (single crystal, X-ray diffraction)."], "notes_on_the_results": {"notes": ["The relaxed crystal is itself among the listed phases, one from the Materials Project, and the Materials Project or the COD lists a sample in its space group.", "No lower state came from starting with parallel or opposed spins."], "on_the_method": {"known_error": "On compounds with a large volume per atom in our tests, it missed measured formation enthalpies by 0.06 eV per atom and volumes by 1.7% on average. Its competing phases and elements may have used any of our builds. Put on one zero, their energies agreed within 0.13 meV per atom in nine of ten, but about one magnetic run in fifty ended in another state."}}, "run_times": {"relaxation_and_ground_state": ["The learned potential PET-MAD, first guess at the structure, which DFT may not use (27 atoms): 12 s on 4 vCPUs (AMD EPYC).", "Our DFT code, r²SCAN+rVV10 single point, 9 runs: from 8 s (27 atoms, 4×4×4 k-mesh, light settings) to 49 s (54 atoms, 32 k-points, spin-polarised, light settings) on 16 vCPUs (AMD EPYC), summing to 3.5 min.", "Our DFT code, r²SCAN+rVV10 relaxation, 2 runs (27 atoms): 17 s (5×5×5 k-mesh, 3 steps) and 24 s (4×4×4 k-mesh, 6 steps) on 16 vCPUs (AMD EPYC).", "Our DFT code, r²SCAN+rVV10 single point with band energies (27 atoms, 4×4×4 k-mesh, bands at 32 k-points): 24 s on 16 vCPUs (AMD EPYC).", "Our DFT code, r²SCAN+rVV10 single point with density of states (27 atoms, 3×3×3 k-mesh, 6×6×6 k-mesh for the density of states): 16 s on 16 vCPUs (AMD EPYC).", "Our DFT code, r²SCAN+rVV10+SOC single point with density of states (27 atoms, 3×3×3 k-mesh, 6×6×6 k-mesh for the density of states): 34 s on 16 vCPUs (AMD EPYC).", "Together these used 87 vCPU-minutes."]}}